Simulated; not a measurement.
{"formula": "FrKAt2", "space_group": "R-3m", "property": "refractive index and optical absorption", "method": {"name": "r²SCAN+rVV10 by independent particles, moved to HSE06's gap, without excitons, local fields, phonons or spin–orbit coupling", "program": "dft", "known_error": "In our tests on 54 crystals with direct gaps over 1.2 eV, it missed the refractive index measured below the gap by 3% on average, while Abbe numbers were about a quarter too high, and absorption near the edge was often only half the measured."}, "notes": ["The onsets rest on HSE06's gap, which is too narrow in such halides, and leave out excitons, which lower a real edge and so take back part of that error. In our tests on five, that gap lay from 1.5 eV under the measured edge of absorption to 0.3 above it.", "The remaining notes are on the crystal's structure and ground state.", "Nearly all the compounds of At and Fr from which the hull is built are copies of like elements' compounds, so a missing competing phase is likelier than usual.", "Spin–orbit coupling, left out unless a result names it, is strong in At. In our r²SCAN tests it raised four astatides' formation energies by 0.2 eV per At atom, lowered KAtF₄'s by as much, and narrowed the astatides' gaps by up to 0.9 eV.", "The gap in r²SCAN+rVV10 is typically 20 to 30% too narrow, by our tests.", "With spin–orbit coupling a gap in r²SCAN+rVV10 is usually too narrow, so it needn't be nearer the real one than the gap without."], "caution": "Some of these results are doubtful; see the notes after them.", "values": {"refractive_index_at_long_wavelengths": 1.81, "electronic_permittivity": 3.29, "refractive_index_at_589_nm": 1.87, "refractive_index_at_589_nm_by_polarisation": {"across c": 1.87, "along c": 1.88}, "birefringence_at_long_wavelengths": 0.012, "birefringence_at_589_nm": 0.016, "abbe_number": 20, "onset_of_direct_absorption_at_1_per_μm_eV": 3.8, "onset_above_band_gap_eV": 0.03, "onset_of_direct_absorption_at_10_per_μm_eV": 4.69, "direct_absorption_at_589_nm_per_μm": 0, "efficiency_of_an_ideal_solar_cell_0.5_μm_thick_by_direct_absorption_percent": 0.3}, "structure": {"cell": {"a": 5.302, "c": 26.71}, "sites": [["Fr", "3a", 0, 0, 0], ["K", "3b", 0, 0, 0.5], ["At", "6c", 0, 0, 0.2396]], "relaxed_in": "r²SCAN+rVV10", "starting_structure": "a guess, made by putting other elements into another crystal's structure, with its cell estimated from like compounds, by learned potentials and a fit to DFT's volumes"}, "ground_state": {"method": "r²SCAN+rVV10", "program": "dft", "energy_above_hull_meV_per_atom": 37, "magnetic_order": "none"}, "notes_on_the_results": {"notes": ["Every transition is moved up by 0.43 eV, which makes the least direct gap 3.76 eV, as in HSE06. That is also its band gap.", "The transition across r²SCAN+rVV10's least direct gap, at Γ, is allowed: its Kane energy 2|p|²/m is 8.10 eV, as a mean over polarisations (7.7 across c and 8.9 along c). That is summed over the 3 transitions within about 0.03 eV of the lowest.", "The polarisations' onsets lie close together: their spread, from where one reaches 1 per μm to where all do, is 0.03 eV.", "Up to 11 eV, the mean ε₂, smoothed by 0.1 eV, has peaks of 4.9 at 6.3 eV and 5.6 at 8.0 eV.", "Spin–orbit coupling, which is left out, narrows the least direct gap by 0.92 eV, and may move the onsets by as much. A solar cell's efficiency could be far from this one."]}, "run_times": {"this_property": ["HSE06 single point with band energies (4 atoms, 36 k-points, bands at 2 k-points): 28 s on 16 vCPUs (Intel Xeon).", "r²SCAN+rVV10 single point with independent-particle optics, 2 runs (4 atoms, 108 k-points): 25 s (1 k-point for the optics, 14 empty bands) and 5.0 min (36 empty bands, k·p interpolation between the k-points) on 4 vCPUs (Intel Xeon).", "Together these used 29 vCPU-minutes."]}}